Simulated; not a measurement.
{"formula": "TaB2", "space_group": "P6/mmm", "property": "the elastic constants, and the bulk, shear and Young's moduli, in a hybrid", "method": {"name": "small strains in a hybrid, starting from the crystal as relaxed in PBE0", "program": "dft", "run_in": "PBE0", "as_run": ["The DFT code strained the relaxed crystal in PBE0. Its stresses are corrected for a coarse k-mesh by runs of r²SCAN. r²SCAN has next to no gap there, so that correction is rough. With unscreened exchange a metal's shear constants may be further off."], "in_general": "The crystal is strained slightly along each independent direction, in the hybrid that relaxed it and its own magnetic order. Each cell's atoms are relaxed on a coarse k-mesh, and r²SCAN's change of stress on a fine one corrects for that, except in a magnetic or correlated insulator, or where a strain nearly closes r²SCAN's gap. The moduli are Hill's means at 0 K. The DFT code relaxes the crystal and each strained cell's atoms, and gives the stresses. Our own scripts combine them and fit the constants."}, "caution": "Some of these results are doubtful; see the notes after them.", "values": {"bulk_modulus_in_GPa": 328, "shear_modulus_in_GPa": 221, "Young's_modulus_in_GPa": 541}, "structure": {"cell": {"a": 3.093, "c": 3.28}, "sites": [["Ta", "1a", 0, 0, 0], ["B", "2d", "1/3", "2/3", 0.5]], "relaxed_in": "PBE0", "starting_structure": "a measured one from the Crystallography Open Database"}, "notes_on_the_results": {"notes": ["The DFT code strained the relaxed crystal in PBE0. Its stresses are corrected for a coarse k-mesh by runs of r²SCAN. r²SCAN has next to no gap there, so that correction is rough. With unscreened exchange a metal's shear constants may be further off.", "Elastic constants in GPa (atoms relaxed under strains of about 2%, x along a and y in the plane of a and b): C₁₁ = 659, C₁₂ = 137, C₁₃ = 218, C₃₃ = 497, C₄₄ = 226.", "A polycrystal, by Hill's mean: bulk modulus 328 GPa, shear modulus 221 GPa, Young's modulus 541 GPa, Poisson's ratio 0.23.", "With 1,331 k-points on the coarse mesh in place of 1,000, the bulk and shear moduli are 329 and 220 GPa, and single strains' stiffnesses move by up to 8%.", "Held at the hybrid's lattice and not its own, and with its atoms relaxed, r²SCAN gives a bulk modulus of 325 GPa and a shear modulus of 212 GPa."], "on_the_method": {"caveats": ["With 1,331 k-points on the coarse mesh in place of 1,000, the bulk and shear moduli are 329 and 220 GPa, and single strains' stiffnesses move by up to 8%."]}}, "run_times": {"this_calculation": ["r²SCAN relaxation in a fixed cell for the elastic constants, 5 runs (3 atoms, 12,672 k-points): from 2 s (1 step) to 15 s (3 steps) on 16 vCPUs (AMD EPYC), summing to 37 s.", "PBE0 relaxation in a fixed cell for the elastic constants, 4 runs (3 atoms, 10×10×10 k-mesh): from 17 s (1 step) to 46 s (3 steps) on 16 vCPUs (AMD EPYC), summing to 2.1 min.", "r²SCAN single point for the elastic constants, 10 runs (3 atoms): from 1 s (10×10×10 k-mesh) to 5 s (12,672 k-points) on 4 vCPUs, summing to 26 s.", "r²SCAN single point for the elastic constants, 2 runs (3 atoms, 12,672 k-points): 9 to 10 s each on 16 vCPUs.", "PBE0 single point for the elastic constants, 4 runs (3 atoms, 11×11×11 k-mesh): 19 to 80 s each on 16 vCPUs, summing to 2.7 min.", "Together these used 93 vCPU-minutes."]}}